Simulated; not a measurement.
{"formula": "V3Te4", "space_group": "C2/m", "property": "optical response and colour of a metal", "method": {"name": "r²SCAN", "program": "dft", "known_error": "In our tests on 21 metals, its reflectance near 633 nm missed the measured one by 4 percentage points in the median, but by 19 to 28 in copper, TiN and AuAl₂, and in an earlier test by 38 in VN."}, "notes": ["The spectrum is that of independent particles, without local fields or spin–orbit coupling. The free electrons' damping isn't calculated, but taken as 0.1 eV. The transitions between bands are smeared by 0.1 eV, and their lifetimes, which would smooth peaks and dips, are left out.", "A reflectance is a flat surface's at normal incidence, and the colour is that of its mirror reflection in daylight. They and ε are means over polarisations. The film is free-standing and has that mean ε, and the sunlight is AM1.5G. The sphere is far smaller than the wavelength, and a value for a range is a mean over photon energy. The dip is the lowest clear local minimum from 390 to 750 nm, and its place is only rough.", "These are the figures of the magnetic order that is given, and can change much with that order. The plasma energy and colour can be far off if the moments are false.", "The lowest plasmon is taken as the first energy at which ε₁ rises through zero with an ε₂ under 2, or under 5 if that zero is sharp. The strongest peak of energy loss can lie far higher. Over 8 eV ε₁ often grazes zero, so the plasmon can be many eV wide, and another zero could have counted. Its energy hasn't been tested against measurement.", "The remaining notes are on the crystal's structure and ground state.", "r²SCAN can give a metal moments that are too large, or that the real one lacks, and can choose the wrong order.", "r²SCAN's large moments on V made several metals' volumes over 5% too large in our tests."], "caution": "The crystal's structure or ground state is in some doubt; see the notes after the results.", "values": {"unscreened_plasma_energy_of_free_electrons_eV": 1.71, "least_unscreened_plasma_energy_over_polarisations_eV": 1.39, "polarisation_of_plasmon_and_onset": "in the direction in which the crystal conducts best", "lowest_plasmon_eV": 17.97, "interband_onset_eV": null, "reflectance_percent": {"450 nm": 37, "550 nm": 35, "633 nm": 33, "650 nm": 33}, "permittivity_at_633_nm": {"ε1": 9.5, "ε2": 7.6}, "dip_in_reflectance": {"wavelength_nm": 700, "reflectance_percent": 32}, "interband_ε2": {"0.5 eV": 16, "0.75 eV": 9.7, "1 eV": 9.2, "1.25 eV": 9.0, "1.5 eV": 10, "2 eV": 7.7, "3 eV": 11, "5 eV": 8.9}, "colour_CIELAB": {"L*": 66, "a*": -1, "b*": -3, "C*": 3}, "sunlight_absorbed_by_an_opaque_piece_percent": 64, "daylight_through_a_10_nm_film_percent": 42, "width_of_hyperbolic_range_eV": 0.0, "absorption_of_a_small_sphere_in_water_um2_per_um3": {"400 to 700 nm": 10, "700 to 1350 nm": 5.6}, "mean_interband_ε2_from_800_to_2500_nm": 10}, "structure": {"cell": {"a": 14.044, "b": 3.995, "c": 6.932, "beta": 118.02}, "sites": [["V", "2a", 0, 0, 0], ["V", "4i", 0.2567, 0, 0.2873], ["Te", "4i", 0.1134, 0, 0.4518], ["Te", "4i", 0.3647, 0, 0.0253]], "relaxed_in": "r²SCAN", "starting_structure": "a measured one from the Crystallography Open Database"}, "ground_state": {"method": "r²SCAN", "program": "dft", "energy_above_hull_meV_per_atom": 0, "magnetic_order": "ferromagnetic", "kind_of_order_is_decided_in_this_method": false}, "notes_on_the_results": {"notes": ["The free electrons' plasma energy is 1.71 eV (2.0 along b, 1.7 at 39° from a and 1.4 at 11° from c). The plasmon is given for light polarised in the direction in which the crystal conducts best. That polarisation's ε₁ first rises through zero at 0.65 eV, but with an ε₂ of 10 that is too damped to count as a plasmon. The lowest zero that is sharp, or has little loss, is the plasmon at 17.97 eV.", "Up to 8 eV, the mean ε₂ of the transitions between bands has a local peak of 11 at 3.1 eV. For light polarised in the direction in which the crystal conducts best, the ε₂ of the transitions between bands is already over 1 at 0.3 eV, the lowest energy that is looked at, so no onset is given. A clear window, in which it stays under 1 just above the plasmon, is looked for only where the plasmon lies under 5 eV.", "The absorption of a small sphere of it in water has no strong, clear peak between 0.5 and 5 eV, but rises to 50 μm² per μm³ by 5 eV. The sphere's plasmon needs ε₁ near −3.5 and a small ε₂.", "From 4.81 eV to 5.50 eV, ε₁ is negative for one polarisation and positive for another, and that is the widest of several such stretches. But to count as hyperbolic it has to be larger in size than ε₂ in both, and no such range is 0.05 eV wide. Within that stretch it comes nearest at 5.10 eV, where ε is −1.2 + 9.3i at 7° from a and 1.0 + 8.5i along b.", "The remaining notes are on the crystal's structure and ground state.", "Its volume ends 10% larger and its cell's b ends 8% longer than in the measured structure from which it began, which is beyond the usual error.", "Learned potentials relaxed some other structures of this formula and put them higher, and DFT didn't calculate them, so one may still be lower.", "The magnetic order is undecided, since the lowest states are too close to rank with confidence."]}, "run_times": {"this_property": ["r²SCAN single point with independent-particle optics (7 atoms, 640 k-points, 64 empty bands, spin-polarised): 12 min on 16 vCPUs (AMD EPYC)."]}}